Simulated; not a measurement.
{"formula": "K2TlBSe3", "space_group": "P2_1/m", "property": "Bader charges", "method": {"name": "r²SCAN+rVV10, with Bader's analysis of the density", "program": "our DFT code", "known_error": "In our tests on over 100 crystals, our DFT code's and VASP's mean charges of an element differed by 0.01 e in the median, and by about 0.3 e at most, in perchlorates, where our DFT code's match a calculation with all the electrons."}, "notes": ["A Bader charge is not an oxidation state: in a salt it's usually smaller, and in an alloy it also counts how the atoms share the space.", "Our own script averages the atoms' charges, and gives any maximum of the density on a bond between two like atoms of a non-metal or metalloid to those atoms.", "The values leave out spin–orbit coupling.", "The remaining notes are on the crystal's structure and ground state.", "The gap in r²SCAN+rVV10 is typically 20 to 30% too narrow, by our tests."], "values": {"mean_charges_e": {"K": 0.81, "Tl": 0.47, "B": 0.86, "Se": -0.99}, "mean_basin_volumes_Å3": {"K": 22.4, "Tl": 34.1, "B": 8.3, "Se": 37.8}}, "structure": {"cell": {"a": 5.594, "b": 10.957, "c": 6.619, "beta": 96.46}, "sites": [["K", "4f", 0.2244, 0.0486, 0.316], ["Tl", "2e", 0.7147, 0.25, 0.9882], ["B", "2e", 0.1423, 0.25, 0.7218], ["Se", "2e", 0.8544, 0.25, 0.5231], ["Se", "4f", 0.2858, 0.095, 0.8259]], "relaxed_in": "r²SCAN+rVV10", "starting_structure": "a calculated one, made by putting other elements into a structure from the Materials Project or the Crystallography Open Database and relaxing it with the learned potential PET-OMat"}, "ground_state": {"method": "r²SCAN+rVV10", "program": "our DFT code", "energy_above_hull_meV_per_atom": 13, "magnetic_order": "none"}, "run_times": {"this_property": ["Our DFT code, r²SCAN+rVV10 single point with Bader charges (14 atoms, 108 k-points): 10 s on 16 vCPUs (AMD EPYC)."]}}